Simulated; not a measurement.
{"formula": "SrMo2O4(PO4)2", "space_group": "P2_1/c", "property": "effective masses", "method": {"name": "r²SCAN without spin–orbit coupling or phonons, as the bare bands' conductivity masses, averaged over each edge's carriers at 300 K", "program": "The DFT code and BoltzTraP2 26.3.1"}, "notes": ["A carrier's mass is the harmonic mean over directions.", "The distance to the next band is the least at one k-point, among the states within 0.1 eV of the edge.", "A density-of-states mass gives the effective density of states at 300 K, and can lie under the conductivity mass where a band isn't parabolic.", "Coordinates of k are in the reciprocal axes of the conventional cell.", "The remaining notes are on the crystal's structure and ground state.", "The gap in r²SCAN is typically 20 to 30% too narrow, by our tests."], "caution": "Some of these results are doubtful; see the notes after them.", "structure": {"cell": {"a": 6.345, "b": 12.307, "c": 11.829, "beta": 92.12}, "sites": [["Sr", "4e", 0.0057, 0.1255, 0.236], ["Mo", "4e", 0.2526, 0.1292, 0.5952], ["Mo", "4e", 0.2532, 0.6152, 0.5992], ["P", "4e", 0.243, 0.1231, 0.9583], ["P", "4e", 0.2423, 0.5653, 0.8887], ["O", "4e", 0.0584, 0.0827, 0.8799], ["O", "4e", 0.066, 0.6478, 0.9106], ["O", "4e", 0.1927, 0.0458, 0.4384], ["O", "4e", 0.2153, 0.6341, 0.4566], ["O", "4e", 0.2315, 0.2457, 0.9717], ["O", "4e", 0.2406, 0.0642, 0.0719], ["O", "4e", 0.233, 0.743, 0.6547], ["O", "4e", 0.2363, 0.0092, 0.6673], ["O", "4e", 0.2589, 0.5436, 0.7617], ["O", "4e", 0.2758, 0.225, 0.6998], ["O", "4e", 0.446, 0.0929, 0.8958], ["O", "4e", 0.4477, 0.6154, 0.9391]], "relaxed_in": "r²SCAN", "starting_structure": "a calculated one from the Open Quantum Materials Database"}, "values": {"electron_mass_mₑ": 12, "electron_masses_by_direction_mₑ": {"at 13° from a": 8.4, "at 13° from the normal to the ab plane": 12, "along b": 22}, "electron_density_of_states_mass_mₑ": 11, "effective_density_of_conduction_states_at_300_K_per_cm3": 8.6e+20, "conduction_bottom_at": "near k = (0.33, 0, 0)", "distance_to_the_next_conduction_band_eV": 0.0, "hole_mass_mₑ": 14, "hole_masses_by_direction_mₑ": {"at 2° from a": 6.3, "at 2° from the normal to the ab plane": 32, "along b": 35}, "hole_density_of_states_mass_mₑ": 8.6, "effective_density_of_valence_states_at_300_K_per_cm3": 6.4e+20, "valence_top_at": "Γ", "distance_to_the_next_valence_band_eV": 0.0}, "ground_state": {"method": "r²SCAN", "program": "dft", "energy_above_hull_meV_per_atom": 0, "magnetic_order": "none"}, "notes_on_the_results": {"on_the_method": {"known_error": "We have no test on bands as narrow as its electrons' and holes', whose masses depend strongly on the functional, and whose real carriers often hop as small polarons."}}, "run_times": {"this_property": ["r²SCAN single point with band energies, 6 runs (68 atoms, 12 k-points): from 30 s (bands at 24 k-points) to 5.8 min (bands at 320 k-points) on 16 vCPUs, summing to 13 min.", "BoltzTraP2, band interpolation and Boltzmann transport (68 atoms, 18 bands, 227 irreducible k-points): 5 s on 4 vCPUs (AMD EPYC).", "Together these used 3.5 vCPU-hours."]}}